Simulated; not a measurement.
{"formula": "Ca6N3HI2", "space_group": "P-3m1", "property": "relaxed structure and formation energy", "method": {"name": "r²SCAN", "program": "dft", "known_error": "On compounds other than oxides and halides in our tests, it missed measured formation enthalpies by 0.06 eV per atom and volumes by 1.6% on average. Its competing phases and elements may have used any of our builds. Put on one zero, their energies agreed within 0.13 meV per atom in nine of ten, but about one magnetic run in fifty ended in another state."}, "notes": ["A learned potential took the relaxation's first steps, and DFT finished it. No distortion of lower symmetry was looked for, except any that an order of spins or orbitals brings, so the crystal may be unstable against one.", "The values with spin–orbit coupling rest on a further run, with no atom moved. All the others leave it out.", "The hull is built from a list of measured and predicted phases of these elements, in the same method. Most of those were relaxed by a learned potential and then loosely by DFT, which in a few left the potential's cell as it was.", "A label such as Ca1 counts that element's sites, in the structure's order.", "The formation energy is relative to fcc Ca, N₂ molecules, H₂ molecules and solid I₂.", "Our list of phases has no other structure of this formula, so none was compared.", "The gap in r²SCAN is typically 20 to 30% too narrow, by our tests.", "With spin–orbit coupling a gap in r²SCAN is usually too narrow, so it needn't be nearer the real one than the gap without."], "structure": {"cell": {"a": 3.737, "c": 20.302}, "sites": [["Ca", "2c", 0, 0, 0.3014], ["Ca", "2d", "1/3", "2/3", 0.0593], ["Ca", "2d", "1/3", "2/3", 0.5801], ["N", "1a", 0, 0, 0], ["N", "2d", "1/3", "2/3", 0.3607], ["H", "1b", 0, 0, 0.5], ["I", "2d", "1/3", "2/3", 0.8196]], "relaxed_in": "r²SCAN", "before_relaxation": {"source": "a calculated one, made by putting other elements into a structure from the Materials Project or the Crystallography Open Database and relaxing it with the learned potential PET-OMat", "space_group": "P-3m1", "cell": {"a": 3.751, "c": 20.477}, "sites": [["Ca", "2c", 0, 0, 0.3016], ["Ca", "2d", "1/3", "2/3", 0.0593], ["Ca", "2d", "1/3", "2/3", 0.5801], ["N", "1a", 0, 0, 0], ["N", "2d", "1/3", "2/3", 0.3605], ["H", "1b", 0, 0, 0.5], ["I", "2d", "1/3", "2/3", 0.8199]]}}, "values": {"formation_energy_eV_per_atom": -1.218, "energy_above_hull_meV_per_atom": 18, "cohesive_energy_eV_per_atom": 3.86, "band_gap_eV": 2.6, "gap_is_direct": false, "least_direct_gap_eV": 2.71, "density_g_per_cm3": 3.63, "volume_Å3_per_atom": 20.46, "magnetic_order": "none", "formation_energy_with_spin_orbit_eV_per_atom": -1.213, "band_gap_with_spin_orbit_eV": 2.41, "least_direct_gap_with_spin_orbit_eV": 2.7, "dimensions_of_bonding": 3, "is_polar": false, "nearest_neighbours_Å": {"Ca–N": 2.47, "Ca–H": 2.7, "Ca–I": 3.27}, "neighbours": {"Ca1 and Ca2": "3 N at 2.47 Å, 3 Ca at 3.23 Å and 3 I at 3.27 Å [CaN₃I₃ octahedron, angles 70 to 98°]", "Ca3": "3 N at 2.47 Å and 3 H at 2.70 Å [CaN₃H₃ octahedron, uneven bonds, angles 87 to 98°]", "N1 and N2": "6 Ca at 2.47 Å", "H": "6 Ca at 2.70 Å", "I": "6 Ca at 3.27 Å"}, "lowest_mixture_of_other_formulas": [{"formula": "Ca2NI", "space_group": "P6_3/mmc", "share_of_atoms": 0.667, "formation_energy_eV_per_atom": -1.38, "structure_is_from": "the Materials Project"}, {"formula": "Ca2NH", "space_group": "R-3m", "share_of_atoms": 0.333, "formation_energy_eV_per_atom": -0.949, "structure_is_by_analogy": true}], "energy_above_that_mixture_meV_per_atom": 18}, "notes_on_the_results": {"notes": ["Through their 3 N and 3 I, Ca1 and Ca2 each share edges with 12 Ca, and corners with 6 Ca (Ca–N/I–Ca 180°). Through its 3 N and 3 H, Ca3 shares edges with 12 Ca, and corners with 6 Ca (Ca–N/H–Ca 180°).", "The Ca₂NH in the mixture lies 4 meV per atom below a measured form, which is in space group Fd-3m (COD 4030718).", "No moments survive from a start with parallel spins.", "The band gap is indirect, from A to L. The least direct gap lies at L."]}, "run_times": {"relaxation_and_ground_state": ["r²SCAN single point, 2 runs (12 atoms): 6 s (27 k-points) and 10 s (36 k-points, spin-polarised) on 4 vCPUs (Intel Xeon).", "r²SCAN relaxation, 2 runs (12 atoms): 8 s (36 k-points, 6 steps) and 12 s (200 k-points, 2 steps) on 4 vCPUs (Intel Xeon).", "r²SCAN single point with band energies, 2 runs (12 atoms, 36 k-points): 13 s (bands at 27 k-points) and 14 s (bands at 42 k-points) on 4 vCPUs (Intel Xeon).", "r²SCAN+SOC single point with band energies, 2 runs (12 atoms, 27 k-points): 8 s (bands at 8 k-points) and 10 s (with a search for the band edges over many further k-points) on 16 vCPUs (Intel Xeon).", "Together these used 9.0 vCPU-minutes."]}}